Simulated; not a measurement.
{"formula": "ZrAg4", "space_group": "I4/m", "property": "relaxed structure and formation energy", "method": {"name": "r²SCAN", "program": "dft", "known_error": "On alloys and other crystals with few anions or none in our tests, it missed measured formation enthalpies by 0.05 eV per atom and volumes by 1.5% on average. Its competing phases and elements may have used any of our builds. Put on one zero, their energies agreed within 0.13 meV per atom in nine of ten, but about one magnetic run in fifty ended in another state."}, "notes": ["A learned potential took the relaxation's first steps, and DFT finished it. No distortion of lower symmetry was looked for, except any that an order of spins or orbitals brings, so the crystal may be unstable against one.", "The hull is built from a list of measured and predicted phases of these elements, in the same method. Most of those were relaxed by a learned potential and then loosely by DFT, which in a few left the potential's cell as it was.", "In our tests the cohesive energies of 22 transition metals missed by 0.4 eV per atom on average, and a compound carries its elements' errors in proportion.", "The states at the Fermi level are averaged over about 0.1 eV.", "The formation energy is relative to ω-Zr (lower in r²SCAN than its usual form) and fcc Ag."], "values": {"formation_energy_eV_per_atom": -0.021, "energy_above_hull_meV_per_atom": 28, "cohesive_energy_eV_per_atom": 3.45, "band_gap_eV": 0.0, "states_at_fermi_level_per_eV_per_atom": 0.37, "unenhanced_sommerfeld_coefficient_mJ_per_K2_per_mol_of_atoms": 0.88, "density_g_per_cm3": 9.67, "volume_Å3_per_atom": 17.96, "magnetic_order": "none", "dimensions_of_bonding": 3, "is_polar": false, "nearest_neighbours_Å": {"Ag–Ag": 2.92, "Zr–Ag": 2.93}, "neighbours": {"Zr": "12 Ag (8 at 2.93 and 4 at 2.95 Å) [cuboctahedron]", "Ag": "9 Ag at 2.92 to 2.97 Å and 3 Zr (2 at 2.93 and 1 at 2.95 Å) [cuboctahedron]"}, "lowest_mixture_of_other_formulas": [{"formula": "Ag", "share_of_atoms": 0.6}, {"formula": "ZrAg", "space_group": "P4/nmm", "share_of_atoms": 0.4, "formation_energy_eV_per_atom": -0.123, "structure_is_from": "the Materials Project"}], "energy_above_that_mixture_meV_per_atom": 28}, "structure": {"cell": {"a": 6.614, "c": 4.106}, "sites": [["Zr", "2a", 0, 0, 0], ["Ag", "8h", 0.2, 0.3987, 0]], "relaxed_in": "r²SCAN", "before_relaxation": {"source": "a calculated one from the Alexandria database", "space_group": "I4/m", "cell": {"a": 6.682, "c": 4.146}, "sites": [["Zr", "2a", 0, 0, 0], ["Ag", "8h", 0.2003, 0.3988, 0]]}}, "notes_on_the_results": {"notes": ["Another structure of this formula, one built by analogy with a form of ZrAu₄, in space group Pnma, lies 14 meV per atom below the crystal. That structure has a formation energy of −0.035 eV per atom and 18.0 Å³ per atom, and is listed with 20 atoms in its primitive cell. On its own mesh of k-points, that structure's gap is zero in r²SCAN.", "No lower state came from starting with parallel or opposed spins."]}, "run_times": {"relaxation_and_ground_state": ["The learned potential PET-MAD, first guess at the structure, which DFT may not use (5 atoms): 12 s on 4 vCPUs (AMD EPYC).", "r²SCAN single point, 7 runs: from 5 s (5 atoms, 360 k-points, light settings) to 12 s (10 atoms, 180 k-points, spin-polarised, light settings) on 4 vCPUs (AMD EPYC), summing to 58 s.", "r²SCAN single point, 2 runs (10 atoms, 180 k-points, spin-polarised, light settings): 7 to 11 s each on 16 vCPUs.", "r²SCAN relaxation (5 atoms, 384 k-points, 7 steps): 14 s on 4 vCPUs (AMD EPYC).", "r²SCAN single point with band energies (5 atoms, 500 k-points, bands at 366 k-points): 12 s on 4 vCPUs (AMD EPYC).", "Together these used 11 vCPU-minutes."]}}